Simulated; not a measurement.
{"formula": "BaLaAuSeS2", "space_group": "Cmcm", "property": "point defect", "of": {"defect": "N on Se's site"}, "method": {"name": "DD-RSH-CAM supercell at one k-point, with the atoms held where r²SCAN+rVV10 left them after a search in PBEsol, and corrected for its size", "program": "VASP 6.6.1, with our DFT code for the band gap and the permittivities, and pydefect 0.10.1 for the correction", "known_error": "Four deep acceptors' levels were 0.4 to 1.2 eV deeper than measured."}, "notes": ["Charges from +1 to −1 were calculated, in a supercell of 60 atoms whose images lie 10.9 Å apart. There, at one mean-value k-point, away from Γ, VASP relaxed ten defect structures with PBEsol, and then, with r²SCAN+rVV10, the best at each charge that the defect held. A relaxation stops, often at its first step in the second functional, once it is predicted to gain under 4 meV more in the first or 8 meV in the second, and that gain is counted. One that runs out of steps may have up to 50 meV left. The size correction (after Kumagai and Oba) uses a static permittivity of 12.2 to 19.1 by axis.", "Only the nearest neighbours are listed, so longer bonds may be left out.", "The remaining notes are on the crystal's structure and ground state.", "The gap in r²SCAN+rVV10 is typically 20 to 30% too narrow, by our tests."], "caution": "Some of these results are doubtful; see the notes after them.", "structure": {"cell": {"a": 4.231, "b": 13.939, "c": 10.941}, "sites": [["Ba", "4c", 0, 0.2414, 0.25], ["La", "4a", 0, 0, 0], ["Au", "4c", 0, 0.5334, 0.25], ["Se", "4c", 0, 0.9139, 0.25], ["S", "8f", 0, 0.3636, 0.5637]], "relaxed_in": "r²SCAN+rVV10", "starting_structure": "a calculated one from the Open Quantum Materials Database"}, "values": {"host_band_gap_eV": 2.71, "stable_charges": [0, -1], "transition_levels": [{"charges": "0/-1", "above_valence_band_eV": 0.8, "below_conduction_band_eV": 1.92}]}, "ground_state": {"method": "r²SCAN+rVV10", "program": "our DFT code", "energy_above_hull_meV_per_atom": 44, "magnetic_order": "none"}, "notes_on_the_results": {"notes": ["VASP then ran DD-RSH-CAM on four of the defect's structures and on the perfect cell, with the atoms held. Those are the states that were stable in r²SCAN or might become so, and the hybrid hasn't tested any other charge. The valence-band top is the perfect cell's highest level, moved by r²SCAN's step from its k-point to the true top, and the gap of 2.7 eV is DD-RSH-CAM's by our DFT code. These values leave out spin–orbit coupling, which narrows the ground state's gap by 0.02 eV. DD-RSH-CAM's share of exact exchange falls from 100% at short range to 16% at long range, which is the inverse of the crystal's electronic permittivity, and is half way between at 0.4 Å. Where a band edge is made of d levels whose shell isn't full, DD-RSH-CAM's gap can be far too wide: by 1 to 3 eV in the monoxides from MnO to NiO (Liu et al., 2020, J. Phys.: Condens. Matter 32, 015502). In our tests it is 0.7 eV too wide in TiO₂, whose shell is empty, and in LiCoO₂, whose cobalt has no moment, it is 6.5 eV where HSE06 gives 4.2.", "As the Fermi level rises through the gap, the defect's charge goes from 0 to −1. (0/−1) lies 0.80 eV above the valence-band top and 1.92 eV below the conduction-band bottom. No positive state was found to be stable in the gap (though the crossing (+1/0) lies only 0.19 eV inside the valence band).", "Counting from the valence-band top, the study from r²SCAN+rVV10's energies, in HSE06's gap of 2.4 eV, has (+1/0) unsettled at 0.03 eV; (0/−1) at 0.65 eV. That puts (0/−1) 1.78 eV below HSE06's conduction-band bottom. That study's energy at a charge of 0 isn't plain r²SCAN's, whose self-interaction tends to spread a carrier. The trapped hole's energy is taken from its orbital, as calculated in the same structure without that carrier.", "At a charge of −1, it has 2 Au at 2.29 Å, 2 La at 2.63 Å and 2 Ba at 2.92 Å, where Se had 2 Au at 2.69 Å, 2 La at 2.99 Å and 2 Ba at 3.20 Å. At a charge of 0, with one unpaired electron and 69% of the atoms' spin on one N, it has 2 Au at 2.13 Å, 2 La at 2.87 to 2.91 Å and 2 Ba at 2.96 Å, where Se had 2 Au at 2.69 Å, 2 La at 2.99 Å and 2 Ba at 3.20 Å.", "With self-interaction taken out, the study in r²SCAN traps a hole 0.65 eV from the valence-band top, at a charge of 0. Methods can differ by half an eV or more on such a carrier, even on one structure.", "Much of the conduction-band bottom lies on La, whose 4f levels r²SCAN+rVV10 misplaces, so the defect's levels are less sure than usual."]}, "run_times": {"this_property": ["Our DFT code, r²SCAN DFPT permittivity and Born charges with their ground state (12 atoms, 81 k-points, further k-points of its own for the field's response): 28 s on 16 vCPUs (AMD EPYC).", "Our DFT code, RPA@r²SCAN dielectric matrix at one q-point with its ground state (12 atoms, 3 k-points, 1,346 empty bands, 150 eV screening cutoff): 29 s on 16 vCPUs (AMD EPYC).", "Our DFT code, DD-RSH-CAM single point (12 atoms, 48 k-points): 2.3 min on 16 vCPUs (AMD EPYC).", "Our DFT code, DD-RSH-CAM's screened stand-in single point with band energies (12 atoms, 48 k-points, bands at 2 k-points): 2.6 min on 16 vCPUs (AMD EPYC).", "Our DFT code, r²SCAN single point, 2 runs (12 atoms): 14 s (48 k-points) and 22 s (144 k-points) on 4 vCPUs (AMD EPYC).", "Our DFT code, r²SCAN single point with band energies (12 atoms, 48 k-points, bands at 52 k-points): 9 s on 16 vCPUs (AMD EPYC).", "Our DFT code, r²SCAN single point with band energies, 2 runs (12 atoms, 48 k-points, bands at 8 k-points): 10 to 19 s each on 4 vCPUs (AMD EPYC).", "Our DFT code, HSE06 single point with band energies (12 atoms, 48 k-points, bands at 2 k-points): 3.4 min on 16 vCPUs (AMD EPYC).", "Our DFT code, r²SCAN single point with band energies (12 atoms, 81 k-points, bands at 4 k-points): 12 s on 4 vCPUs (AMD EPYC).", "Our DFT code, r²SCAN DFPT Γ-point phonons, permittivity and Born charges with their ground state (12 atoms, 81 k-points, further k-points of its own for the field's response): 57 s on 16 vCPUs (AMD EPYC).", "pydefect, finite-size charge corrections, 16 runs: 2 to 3 s each on 4 vCPUs, summing to 44 s.", "Its runs, timed or not, include those on the perfect crystal, and the semilocal search for the defect's structures."]}}